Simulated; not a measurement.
{"formula": "YScRhZn", "space_group": "F-43m", "property": "Bader charges", "method": {"name": "r²SCAN, with Bader's analysis of the density", "program": "our DFT code", "known_error": "In our tests on over 100 crystals, our DFT code's and VASP's mean charges of an element differed by 0.01 e in the median, and by about 0.3 e at most, in perchlorates, where our DFT code's match a calculation with all the electrons."}, "notes": ["A Bader charge is not an oxidation state: in a salt it's usually smaller, and in an alloy it also counts how the atoms share the space.", "Our own script averages the atoms' charges, and gives any maximum of the density on a bond between two like atoms of a non-metal or metalloid to those atoms.", "Electrons between the atoms, as in an electride, count as an atom's unless the density has a maximum there."], "values": {"mean_charges_e": {"Y": 1.57, "Sc": 1.51, "Rh": -2.07, "Zn": -1.01}, "mean_basin_volumes_Å3": {"Y": 15.0, "Sc": 11.9, "Rh": 28.8, "Zn": 21.7}}, "structure": {"cell": {"a": 6.762}, "sites": [["Y", "4a", 0, 0, 0], ["Sc", "4b", 0.5, 0.5, 0.5], ["Rh", "4c", 0.25, 0.25, 0.25], ["Zn", "4d", 0.75, 0.75, 0.75]], "relaxed_in": "r²SCAN", "starting_structure": "a calculated one from the Alexandria database"}, "ground_state": {"method": "r²SCAN", "program": "our DFT code", "energy_above_hull_meV_per_atom": 105, "magnetic_order": "none"}, "run_times": {"this_property": ["Our DFT code, r²SCAN single point with Bader charges (4 atoms, 14×14×14 k-mesh): 12 s on 4 vCPUs (AMD EPYC)."]}}